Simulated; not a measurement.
{"formula": "Ca3Mn2O6", "space_group": "I4/mmm", "property": "refractive index and optical absorption", "method": {"name": "r²SCAN+U by independent particles, moved to HSE06's gap, without excitons, local fields, phonons or spin–orbit coupling", "program": "dft", "known_error": "We have no test on magnets, and in our tests on 54 other crystals with direct gaps over 1.2 eV, it missed the refractive index measured below the gap by 3% on average."}, "notes": ["The onsets share the error of HSE06's gap. In our tests on 44 magnetic insulators of 3d metals, HSE06 missed the measured gap, mostly an edge of absorption, by 0.7 eV on average, and was usually too wide.", "The remaining notes are on the crystal's structure and ground state.", "In our tests on oxides, the gap in r²SCAN with a U missed measured ones by 0.5 eV on average, and was about as often too wide as too narrow.", "r²SCAN+U can choose the wrong magnetic order, or give one to a crystal that really has none."], "caution": "Some of these results are doubtful; see the notes after them.", "structure": {"cell": {"a": 3.733, "c": 19.165}, "sites": [["Ca", "2a", 0, 0, 0], ["Ca", "4e", 0, 0, 0.1854], ["Mn", "4e", 0, 0, 0.4056], ["O", "4e", 0, 0, 0.3014], ["O", "8g", 0, 0.5, 0.0809]], "relaxed_in": "r²SCAN+U (U = 1.7 eV on Mn)", "starting_structure": "a calculated one from the Alexandria database"}, "values": {"refractive_index_at_long_wavelengths": 2.05, "electronic_permittivity": 4.19, "refractive_index_at_589_nm": 2.11, "refractive_index_at_589_nm_by_polarisation": {"across c": 2.14, "along c": 2.05}, "birefringence_at_long_wavelengths": 0.083, "birefringence_at_589_nm": 0.094, "abbe_number": 20, "onset_of_direct_absorption_at_1_per_μm_eV": 3.29, "onset_above_band_gap_eV": 0.48, "onset_of_direct_absorption_at_10_per_μm_eV": 4.12, "direct_absorption_at_589_nm_per_μm": 0, "efficiency_of_an_ideal_solar_cell_0.5_μm_thick_by_direct_absorption_percent": 1.8}, "ground_state": {"method": "r²SCAN+U", "program": "dft", "energy_above_hull_meV_per_atom": 62, "magnetic_order": "antiferromagnetic"}, "notes_on_the_results": {"notes": ["Every transition is moved up by 1.44 eV, which makes the least direct gap 2.81 eV, as in HSE06. That is also its band gap.", "The transition across r²SCAN+U's least direct gap is forbidden or nearly so: its Kane energy 2|p|²/m is under 0.01 eV. The first transition at that point whose mean Kane energy is 1 eV or more lies 1.28 eV higher.", "Direct absorption that is under 1 per μm, but can still matter in a thick piece, begins at the least direct gap of 2.81 eV.", "Some polarisation reaches 1 per μm at 3.26 eV, and at 3.42 eV all of them do, a spread of 0.16 eV. By axis, it is first reached at 3.42 eV across c and 3.26 eV along c.", "Up to 10 eV, the mean ε₂, smoothed by 0.1 eV, has peaks of 3.6 at 5.1 eV, 5.9 at 7.3 eV and 4.5 at 9.5 eV.", "Sunlight (AM1.5G) offers 3.0 mA/cm² above the band gap of 2.81 eV, of which a film 500 nm thick on a mirror, with no reflection at its front, absorbs 0.8. With only the radiative loss of a perfect absorber with that gap, a film's efficiency would be 1.8%. That is as uncertain as the absorption near the edge.", "The shift exceeds the gap that it corrects, so the strength of the absorption near the edge is uncertain. Where that absorption is strong, the index is uncertain too, even at long wavelengths. In a magnet one shift for all transitions is crude, and those within an ion's own shell, which colour many such crystals, are missing.", "The order of its spins splits polarisations that the given structure makes alike, so the spread of the onsets is unsure, and the birefringence may owe something to that order.", "The remaining notes are on the crystal's structure and ground state.", "Another structure of this formula, one built by analogy in space group R-3c, lies 52 meV per atom below the crystal."]}, "run_times": {"this_property": ["HSE06 single point with band energies (22 atoms, 36 k-points, bands at 5 k-points, spin-polarised): 50 s on 16 vCPUs (AMD EPYC).", "r²SCAN+U single point with independent-particle optics (22 atoms, 189 k-points, 207 bands, k·p interpolation between the k-points, spin-polarised): 2.0 min on 16 vCPUs (AMD EPYC).", "r²SCAN+U single point with independent-particle optics (22 atoms, 189 k-points, 1 k-point for the optics, 78 empty bands, spin-polarised): 27 s on 16 vCPUs (AMD EPYC).", "Together these used 53 vCPU-minutes."]}}